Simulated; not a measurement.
{"film": "amorphous Ga–Zn oxide (Ga:Zn = 1:1)", "defect": "an oxygen vacancy", "method": "Plane-wave PAW DFT in VASP 6.6.1, with the potentials In_d, Ga_d_GW, Zn, O and H, at 450 eV, in a periodic amorphous cell of about 72 metal atoms, made self-consistent at the one k-point (¼, ¼, ¼). Each run begins with a rough one in PBEsol, which in a charged cell gives a BRMIX warning, as it starts from neutral atoms. Every run is a single point at a structure that r²SCAN relaxed in our DFT code, in a cell that a learned potential had quenched. A defect's structure is a minimum from a search about one site. It needn't be the lowest there, nor its charge the stable one. The cell has one defect for about 100 O, and a uniform background cancels any charge. Its O are matched to the perfect film's by the least movement, which also names any vacant site, and a distance from the defect is from the nearest of that site and its H. The O K edge is the absorption of X-rays by one O's 1s electron, in the dipole approximation, as the mean of three polarisations. The cell is made self-consistent, without spin, with a whole 1s electron or half of one taken from that O and from the cell, in the meta-GGA r²SCAN or LAK. With that density held, the empty levels are found at four special k-points. A line's energy is its level, plus the cost in total energy of the whole hole in the same functional, plus one constant for each method, which puts crystalline ZnO's highest peak at 537.6 eV, the median of seven published spectra, which span 1.1 eV. Lines are Gaussians, 1 eV wide at half height, and there are no vibrations or excitations of a second electron. Everything is for 528 to 548 eV. The edge is where the cross-section first reaches 0.25 Mb, the mean energy is weighted by it, and a peak is a maximum that stands out by 3% of the highest. An initial-state shift is the depth of r²SCAN's 1s level with no hole, less the mean in the perfect cell. For that, the levels of the half of the atoms that lie furthest from the defect are aligned with the perfect cell's. The O is the hydroxyl's, or at a vacancy the one within 4 Å whose level the vacancy changes most, up or down. It's compared with the O at the same site of the perfect film. A film's spectrum would be the mean over all its O. The initial-state shifts aren't corrected for the charged defect's periodic images or background. In, Ga and Zn count as bonded to O within 2.65, 2.35 and 2.5 Å, and to H within 2.45, 2.2 and 2.25, and H to O within 1.3.", "film's_making": "The film is modelled by 8 cubic, periodic and stoichiometric cells of 162 atoms, with no surface and no hydrogen of their own. A learned potential cooled each from a melt, at 10 K/ps from 1,900 to 700 K, at no pressure. r²SCAN relaxed the cells to zero pressure, though a cube keeps a shear stress of about 1 GPa, and aged them: it put a vacancy (neutral, and +2) or a proton at each O, or a hydride beside each metal atom, relaxed, undid that and relaxed again, and kept any form that was over 0.04 eV lower with no O–O or metal–metal bond. A wider search can still find lower ones. A sputtered or ALD film isn't made so, and its structure may differ.", "known_errors": "At three sites in r²SCAN with a whole hole, a 3×3×3 mesh in place of the four k-points changed the cross-section by 1% on average, and moved the edge and peaks by at most 0.1 eV, though a faint peak can come or go. No larger cell was tried, and no second code has repeated a spectrum.", "lab_check": "Six measured peaks of crystalline β-Ga₂O₃, In₂O₃ and Mg(OH)₂ were compared with our nearest ones. On the scale that we had fixed beforehand, from the highest peaks of ZnO and MgO, r²SCAN's with a whole hole were 1.0 eV off on average, or 30% of the peaks' spacing, which misses our bar of 15%. That matched different peaks of MgO, so after seeing the spectra we set the scale here on ZnO alone. On it the miss is 0.5 eV (15%) with a whole hole in either functional, which is no fresh test. Half a hole does as well on the oxides, but gives no separate first peak in the hydroxide. The heights weren't checked, and we found no measured spectrum of a film like these or of a defect.", "series": "O K edges: oxygen vacancies in amorphous Ga–Zn oxide (Ga:Zn = 1:1)", "cell": {"name": "cell 6, site 89, from a later search", "atoms_with_no_defect": "Ga36 Zn36 O90", "side_Å": 12.66, "film's_density_g/cm³": 5.17}, "charge": "+2", "metals_about_the_vacant_site_in_the_perfect_film": "Ga2Zn", "atoms_within_4_Å_of_the_defect_or_described_below,_by_their_numbers_in_this_cell,_xyz_in_Å": "the vacant site: 0.00 0.00 0.00; O 103: -0.22 0.92 -1.22; Ga 15: 0.28 -0.85 -1.48; O 129: 1.33 -1.35 0.12; Ga 22: 0.06 1.95 0.38; O 124: 1.00 0.84 1.58; Zn 67: 0.33 -0.97 2.04; Ga 3: 2.49 0.12 0.61; O 100: -1.26 -1.84 -1.41; Ga 6: -2.37 -1.35 -0.05; O 114: -1.45 -1.71 1.62; O 128: -2.81 0.48 -0.01; O 96: 2.80 1.00 -0.92; O 147: -1.28 2.38 1.57; Ga 29: 0.36 2.34 -2.39; O 113: 1.22 -0.93 -3.05; O 83: 0.50 3.34 -0.75; Ga 13: -2.93 1.45 1.55; Ga 34: 2.15 -3.09 0.15; Zn 45: -3.39 1.34 -1.63", "O": "atom 129", "is": "the most changed O within 4 Å", "neighbours_(and_how_many_O_each_metal_has)": "Ga at 1.93 Å (4 O), Ga at 1.94 Å (4 O), Ga at 1.97 Å (4 O), Zn at 2.20 Å (4 O)", "from_the_defect_Å": 1.89, "in_the_perfect_film": "Ga at 1.83 Å (4 O), Ga at 1.84 Å (4 O), Zn at 1.95 Å (4 O), Zn at 2.33 Å (5 O)", "moved_from_there_Å": 1.29, "initial-state_shift_in_r²SCAN_eV": 1.17, "of_which_the_change_from_the_perfect_film_eV": 1.1, "absorption_in_the_perfect_film": {"cross-section_in_Mb_at_every_0.5_eV_from_528_eV": {"r²SCAN, whole hole": "0.00 0.00 0.00 0.00 0.00 0.00 0.00 0.01 0.03 0.09 0.23 0.44 0.72 0.94 0.97 0.91 0.93 1.04 1.08 1.08 1.01 0.85 0.71 0.64 0.58 0.53 0.51 0.52 0.58 0.62 0.58 0.52 0.46 0.42 0.37 0.32 0.32 0.31 0.28 0.26 0.27", "r²SCAN, half a hole": "0.00 0.00 0.00 0.00 0.00 0.00 0.01 0.02 0.06 0.13 0.22 0.39 0.57 0.70 0.81 0.89 0.93 0.97 1.09 1.18 1.16 1.10 1.00 0.88 0.76 0.70 0.69 0.70 0.76 0.77 0.73 0.66 0.60 0.54 0.46 0.43 0.41 0.36 0.31 0.32 0.36", "LAK, whole hole": "0.00 0.00 0.00 0.00 0.00 0.00 0.00 0.01 0.04 0.12 0.26 0.49 0.77 0.91 0.90 0.87 0.91 1.00 1.02 1.03 0.98 0.81 0.67 0.61 0.54 0.50 0.49 0.51 0.58 0.60 0.56 0.50 0.44 0.40 0.35 0.31 0.31 0.30 0.28 0.26 0.27"}, "peaks_in_eV_(and_Mb)": {"r²SCAN, whole hole": "534.8 (0.98), 537.2 (1.09), 542.4 (0.62)", "r²SCAN, half a hole": "537.6 (1.19), 542.3 (0.78)", "LAK, whole hole": "534.6 (0.92), 537.5 (1.03), 542.4 (0.60)"}, "edge_eV": {"r²SCAN, whole hole": 533.07, "r²SCAN, half a hole": 533.1, "LAK, whole hole": 532.96}, "mean_energy_eV": {"r²SCAN, whole hole": 539.08, "r²SCAN, half a hole": 539.56, "LAK, whole hole": 539.03}}, "absorption_with_the_defect": {"cross-section_in_Mb_at_every_0.5_eV_from_528_eV": {"r²SCAN, whole hole": "0.00 0.00 0.00 0.00 0.00 0.00 0.00 0.00 0.00 0.02 0.13 0.44 0.94 1.28 1.36 1.23 1.05 1.02 0.98 0.99 1.11 1.09 0.80 0.60 0.49 0.44 0.39 0.40 0.45 0.50 0.47 0.39 0.33 0.29 0.28 0.27 0.25 0.28 0.32 0.33 0.30", "r²SCAN, half a hole": "0.00 0.00 0.00 0.00 0.00 0.00 0.00 0.00 0.02 0.06 0.18 0.38 0.67 0.96 1.13 1.11 1.17 1.18 1.12 1.26 1.49 1.42 1.12 0.89 0.73 0.59 0.53 0.56 0.64 0.66 0.59 0.50 0.41 0.38 0.35 0.31 0.32 0.37 0.38 0.36 0.35", "LAK, whole hole": "0.00 0.00 0.00 0.00 0.00 0.00 0.00 0.00 0.01 0.03 0.15 0.47 0.93 1.24 1.32 1.18 1.04 1.01 0.95 0.94 1.04 1.01 0.76 0.58 0.49 0.43 0.39 0.39 0.44 0.48 0.45 0.38 0.32 0.28 0.27 0.27 0.25 0.28 0.32 0.31 0.29"}, "peaks_in_eV_(and_Mb)": {"r²SCAN, whole hole": "534.9 (1.36), 538.2 (1.14), 542.6 (0.50)", "r²SCAN, half a hole": "536.3 (1.19), 538.1 (1.51), 542.3 (0.67)", "LAK, whole hole": "534.9 (1.32), 538.2 (1.06), 542.5 (0.48)"}, "edge_eV": {"r²SCAN, whole hole": 533.24, "r²SCAN, half a hole": 533.2, "LAK, whole hole": 533.2}, "mean_energy_eV": {"r²SCAN, whole hole": 538.63, "r²SCAN, half a hole": 539.08, "LAK, whole hole": 538.62}}, "change_from_the_perfect_film_eV": {"edge": {"r²SCAN, whole hole": 0.17, "r²SCAN, half a hole": 0.11, "LAK, whole hole": 0.24}, "mean energy": {"r²SCAN, whole hole": -0.45, "r²SCAN, half a hole": -0.48, "LAK, whole hole": -0.41}}, "run_times": ["r²SCAN ground state, with core levels and field gradients, in VASP, 2 runs (161 to 162 atoms): 423 to 529 s each on 16 vCPUs (AMD EPYC, Intel Xeon).", "r²SCAN single point with a core hole, and its absorption at that density, in VASP, 2 runs (161 to 162 atoms): 1,855 to 2,181 s each on 16 vCPUs (AMD EPYC, Intel Xeon).", "r²SCAN single point with half a core hole, and its absorption at that density, in VASP, 2 runs (161 to 162 atoms): 1,726 to 2,060 s each on 16 vCPUs (AMD EPYC).", "LAK single point with a core hole, and its absorption at that density, in VASP, 2 runs (161 to 162 atoms): 1,561 to 1,736 s each on 16 vCPUs (Intel Xeon).", "LAK ground state, with core levels and field gradients, in VASP, 2 runs (161 to 162 atoms): 487 to 1,353 s each on 16 vCPUs (AMD EPYC, Intel Xeon)."]}